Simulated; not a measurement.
{"step": "CCHCHCHC* + O* → CCHCHCC* + OH*", "face": "Rh(211)", "about": "Part of a network of reactions for the thermal atomic layer deposition of Rh on itself. The slab was cut from the crystal at rev-vdW-DF2's lattice (a = 3.811 Å), and is 8.4 Å thick, with its lowest 50% of atoms held. It has (111) terraces three atoms wide, between (100) steps. In rev-vdW-DF2's tests of this slab with Cl, CO and an adatom, a finer k-mesh than the energies' moved an energy of adsorption by up to 0.02 eV (1.3%), a wider cell (where the site was the same) by 0.006 eV (0.4%), and more held layers by 0.03 eV (1.7%), where the percentages are of those energies' mean size. The clean slab has no moment in rev-vdW-DF2, but r²SCAN+rVV10 has a magnetic state that is 2 meV an atom lower, which isn't used.", "method": "Plane-wave PAW DFT in our DFT code. rev-vdW-DF2 made the structures and vibrations, from starts that learned potentials proposed, and r²SCAN+rVV10, optB88-vdW and RPBE are single points on those structures. optB88-vdW is close kin to rev-vdW-DF2, so their agreement shows little, and RPBE has no dispersion, so it binds large fragments too weakly. A star marks what is adsorbed. Each fragment is alone in its cell on a clean face, where a film that grows is crowded and rough. Energies are electronic, with no zero-point energy unless they say so. The slab is Rh72, with its lowest 36 atoms held, in a cell of 1.07 nm² by 25 Å, with a dipole correction. Its k-mesh is 2×2 shifted for structures and 3×3 for energies, which are extrapolated from a Gaussian smearing of 0.2 eV. Each energy had a search for lower electronic states. rev-vdW-DF2's also tested for a magnet, and the other methods have spin only where it found one. Wavenumbers are with the slab held still, so by the reduced mass the stretch of a bond to one of its atoms is too low, by up to about half where that atom is much the lighter. Reactants and products are each at their lowest found, and apart, from runs that aren't among those timed here. Atoms count as bonded within 1.22 times the sum of their covalent radii plus 0.1 Å, and hollows of different stacking aren't told apart.", "search": "The learned potential PET-MAD began 18 scans and 40 guesses with the bonds half made, and refined the lowest, which it also tried at 24 other places. Another learned potential climbed from 32 copies of the lowest tops. DFT tried 2 of the lowest paths, and a lower one may exist. Moves between sites and conformers are taken to be faster than the step. One calculator jumped between all these structures, which is the likely cause of any warning on its trajectory's energy.", "known_errors": ["Against 15 barriers of small molecules on Ru, Rh, Ir and NiAl, derived from measurements (three are those of functionals that match molecular beams, one of them RPBE), the mean absolute error was 0.41 eV (46% of the mean size) in rev-vdW-DF2, 0.50 (55%) in r²SCAN+rVV10, 0.35 (39%) in optB88-vdW and 0.16 (18%) in RPBE. On average rev-vdW-DF2 put the 7 from the gas 0.56 eV (77%) too low, the 5 splittings on the surface 0.29 eV (31%) too low and the 3 recombinations 0.28 eV (22%) too high. In rev-vdW-DF2, 29 differences between them of over 0.2 eV (0.87 on average) were 58% off, and 86% had the right sign. So rev-vdW-DF2 missed our pass mark (0.2 eV and 25%, with differences under 50% off and 85% right in sign). RPBE met it. Trends between faces are barely tested. No measured case had a halogen, a precursor or a large ligand, or was on Mo or a silicide.", "A random 162 steps were searched again on PET-MAD alone, about three times as hard and from another seed. In rev-vdW-DF2 its top was over 0.1 eV lower (about 14% of a typical barrier) in 24, and that much higher in 11. Only 10 of the lower ones were converged saddles that lead to the products, and those were at most 0.5 eV lower.", "As a test of the program alone, VASP made r²SCAN+rVV10 single points on the same structures for 1099 steps of smaller fragments without spin. Its barriers differed from our DFT code's by a mean 0.004 eV (0.6% of their mean size), and by at most 0.03."], "outcome": "The top is a saddle that was converged on DFT's forces, with a negative curvature along its mode. DFT relaxations from its two sides gave the structures before and after it. Those could stop at 0.05 eV/Å, so either may be a shelf and no true minimum.", "top_above_the_reactants_eV": {"rev-vdW-DF2": 1.58, "r²SCAN+rVV10": 1.56, "optB88-vdW": 1.65, "RPBE": 1.82, "range": "0.26 eV, 16% of their mean size (0.09 eV without RPBE)"}, "reaction_energy_eV": {"rev-vdW-DF2": 0.29, "r²SCAN+rVV10": 0.17, "optB88-vdW": 0.38, "RPBE": 0.37, "range": "0.21 eV, 69% of their mean size (0.21 eV without RPBE)", "signs": "agree"}, "rates": {"about": "By transition-state theory, at kT/h over the highest in free energy of the top and the two sides, with no tunnelling, diffusion or count of equivalent paths. Where two fragments meet, a constant is per site, and is to be multiplied by both coverages. The adsorbate's atoms vibrate harmonically on a rigid slab, with imaginary modes and those under 50 cm⁻¹ raised to that, which understates the entropy of what is loosely bound.", "°C": [200, 300, 400], "forward": {"rev-vdW-DF2_zero_point_change_to_the_top_eV": -0.15, "rev-vdW-DF2_prefactor_over_the_top_at_300_°C_per_s": "5.4e+12", "log10_rate_constant_per_s": {"rev-vdW-DF2": [-2.5, 0.2, 2.1], "r²SCAN+rVV10": [-2.3, 0.4, 2.2], "optB88-vdW": [-3.3, -0.5, 1.5], "RPBE": [-5.1, -2.0, 0.3], "range": [2.8, 2.4, 1.9], "range_without_RPBE": [1.0, 0.9, 0.7]}}, "backward": {"rev-vdW-DF2_zero_point_change_to_the_top_eV": -0.12, "rev-vdW-DF2_prefactor_over_the_top_at_300_°C_per_s": "2.2e+12", "log10_rate_constant_per_s": {"rev-vdW-DF2": [0.0, 2.2, 3.7], "r²SCAN+rVV10": [-1.2, 1.2, 2.9], "optB88-vdW": [0.1, 2.3, 3.8], "RPBE": [-1.8, 0.7, 2.4], "range": [1.9, 1.6, 1.4], "range_without_RPBE": [1.3, 1.1, 0.9]}}}, "in_rev-vdW-DF2": {"apart": {"CCHCHCHC*": "C to 3 Rh (×2); C to 1 Rh (×2); C to 2 Rh", "O*": "O to 2 Rh", "CCHCHCC*": "C to 3 Rh (×2); C to 2 Rh; C to 1 Rh", "OH*": "O to 2 Rh"}, "along_the_path": {"before": {"eV_against_the_top_on_the_structures_mesh": -1.17, "parting_C2–H3_Å": 1.1, "forming_H3–O9_Å": 3.36, "bonded": "C to 3 Rh (×2); C to 1 Rh (×2); C to 2 Rh; O to 3 Rh"}, "top": {"eV_against_the_top_on_the_structures_mesh": 0.0, "parting_C2–H3_Å": 1.42, "forming_H3–O9_Å": 1.21, "bonded": "C to 3 Rh (×2); C to 2 Rh; C to 1 Rh (×2); O to 2 Rh"}, "after": {"eV_against_the_top_on_the_structures_mesh": -0.45, "parting_C2–H3_Å": 2.41, "forming_H3–O9_Å": 0.98, "bonded": "C to 3 Rh (×2); C to 2 Rh; C to 1 Rh (×2); O to 2 Rh"}}, "at_the_top": {"bonds_to_the_slab_Å": {"C1–Rh(s)": [1.99, 2.0, 2.02], "C2–Rh(s)": [2.24, 2.53], "C4–Rh(s)": [2.4], "C6–Rh(s)": [2.25], "C8–Rh(s)": [2.0, 2.02, 2.03], "O9–Rh(s)": [1.96, 2.05]}, "own_bonds_Å": {"C1–C2": 1.41, "C2–C4": 1.44, "C4–H5": 1.09, "C4–C6": 1.46, "C6–H7": 1.1, "C6–C8": 1.46, "H3–O9": 1.21}, "bader_charge_e": -1.33, "bader_charges_e": {"C1": -0.34, "C2": -0.25, "H3": 0.44, "C4": -0.07, "H5": 0.07, "C6": -0.08, "H7": 0.07, "C8": -0.32, "O9": -0.85}, "work_function_eV": {"clean": 5.15, "with_it": 4.93}, "d_band_centre_of_the_bonded_atoms_when_clean_eV": -1.78, "largest_move_of_a_slab_atom_Å": 0.18, "wavenumbers_cm-1": "1419i 191 249 306 322 344 361 400 429 476 488 522 529 595 724 767 829 929 1029 1099 1139 1233 1249 1324 1358 2998 3058", "structure_Å": "C1 0.00 0.00 0.23; C2 -0.73 -0.91 1.02; H3 -1.96 -0.21 1.12; C4 -0.14 -2.09 1.59; H5 -0.57 -2.51 2.50; C6 1.20 -2.55 1.23; H7 1.72 -3.18 1.98; C8 2.04 -1.84 0.28; O9 -2.93 0.43 0.76; Rh(s) -0.62 -0.82 -1.51; Rh(s) -0.23 1.79 -0.61; Rh(s) 1.84 0.00 -0.54; Rh(s) -1.95 -2.52 0.07; Rh(s) 0.17 -4.17 0.07; Rh(s) 1.49 -2.56 -1.50; Rh(s) 3.89 -1.73 -0.55; Rh(s) -2.69 0.95 -1.22; Rh(s) -4.17 -0.90 0.03"}}, "run_times": ["a search for a fragment's poses with the learned potential PET-MAD (80 atoms): 550 s on 16 vCPUs (AMD EPYC).", "a search for a step's saddles with the learned potential PET-MAD (81 atoms): 503 s on 16 vCPUs (Intel Xeon).", "rev-vdW-DF2 search for a saddle and its ends in our DFT code, with the learned potential PET-MAD choosing the steps (81 atoms): 1,829 s on 16 vCPUs (Intel Xeon).", "rev-vdW-DF2 relaxation of a slab in our DFT code (72 atoms): 34 s on 16 vCPUs (AMD EPYC).", "rev-vdW-DF2 single point on a slab in our DFT code, with a search for lower electronic states, 3 runs (72 to 81 atoms): 25 to 1,332 s each on 16 vCPUs (AMD EPYC, Intel Xeon).", "r²SCAN+rVV10 single point on a slab in our DFT code, with a search for lower electronic states, 2 runs (72 to 81 atoms): 122 to 201 s each on 16 vCPUs (AMD EPYC, Intel Xeon).", "optB88-vdW single point on a slab in our DFT code, with a search for lower electronic states, 2 runs (72 to 81 atoms): 38 to 141 s each on 16 vCPUs (AMD EPYC, Intel Xeon).", "RPBE single point on a slab in our DFT code, with a search for lower electronic states, 2 runs (72 to 81 atoms): 29 to 117 s each on 16 vCPUs (AMD EPYC, Intel Xeon).", "searches for saddles and their ends with a learned potential, and not DFT (81 atoms): 34 s on one shared H100.", "rev-vdW-DF2 force constants of an adsorbate by finite differences in our DFT code, 2 runs (81 atoms): 852 to 980 s each on 16 vCPUs (Intel Xeon)."]}